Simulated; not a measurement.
{"material": "amorphous SiO₂/largely crystalline HfO₂ with an oxide layer of In, at 3.6×10¹⁴ cations/cm²", "family": "thinner and thicker dipole layers between amorphous silica and largely crystalline hafnia", "design": {"dopant": "In", "codopant": null, "share": 50, "cations": 4}, "added_cations_1e14_per_cm2": {"In": 3.63}, "method": "Learned potentials made this structure. NEP89 quenched the two films, and PET-MAD relaxed them, and then, with every mass set to 25 u, melted the middle of the stack at 5000 K, held it at 3200 K for 4.5 ps, cooled it to 1400 K in 9 ps and then to 100 K, and relaxed it. r²SCAN at 500 eV (PAW, Γ point, dipole correction) then relaxed it for up to 12 steps, towards 0.12 eV/Å. Atoms tagged 0 stayed where the potentials put them, and those tagged 2 moved as one body. The undoped stacks' and crystalline oxides' values were calculated beforehand in the DFT code, with the same PAW files. A threshold shift is the vacuum step of a blank, which is the same stack with a layer of HfO₂, less this stack's. The blank's layer has as many cations as this one. What HSE06 adds to the blank is taken from a blank with eight. No cell was tested for whether bonds still join the silica to the hafnia.", "check_against_measurements": "At this dose the method failed its check. With La, Al and Y, mean shifts from the blank were 0.165 V off, where predicting no shift gives 0.166, though the three came out in the measured order. From the stack with no layer, which wasn't the check's zero, they were 0.05 V off. The measured values were interpolated or scaled from other doses, and the other elements and quantities are unchecked at this one. No measured shift was compared for In.", "limits": "There is no silicon channel, gate metal or fixed charge, and the layer was put at the interface by hand. The potentials have no explicit long-range electrostatics. PET-MAD's energies favour large dipoles more than r²SCAN's do, so it probably exaggerates differences between layers. The slab's free faces can set its gap. The melt's height is fixed by an assumed volume for each oxide, which the added thickness mostly repeats.", "note": "This is one small glass. Its step scatters from glass to glass by 0.6 to 1.2 V, depending on the layer, so only the mean of many is a prediction. A state's shares are as the DFT code divides it among the atoms, and another division would give other shares.", "zero_of_the_shifts": "The blank only adds HfO₂ to HfO₂, which should shift nothing, yet its vacuum step lies 0.21 ± 0.05 V from that of the stack with no layer, for an unknown cause. So the zero of these shifts is unsure by about that much, and those from the blank were mostly more negative than the measured ones. This layer's mean shift is negative from the blank and positive from the stack with no layer, so the calculation doesn't show which way it moves a threshold.", "threshold_shift_of_all_cells_V": {"mean": -0.152, "standard_error": 0.062, "cells": 127, "mean_from_the_stack_with_no_layer": 0.06}, "r2SCAN": {"vacuum_step_hafnia_less_silica_eV": -0.652, "slab_gap_eV": 3.056, "highest_filled_state_shares": {"Si": 0.0, "O": 0.96, "Hf": 0.03, "In": 0.01}, "lowest_empty_state_shares": {"Si": 0.04, "O": 0.54, "Hf": 0.03, "In": 0.39}, "threshold_shift_V": -1.512, "largest_force_left_eV_per_angstrom": 0.096, "dopants": {"In": {"effective_coordination_number": 4.7, "oxygen_bond_angstrom": 2.127, "share_of_its_oxygens_on_Si": 0.38, "share_of_its_oxygens_on_Hf": 0.75}}, "Si_O_Si_bridges": 45, "oxygens_on_one_Si": 6, "O_O_bonds": 0}, "structure_from_the_learned_potentials": {"cell_angstrom": [10.5, 10.5, 28.0], "elements": "Si Si O O Si O Si O O O O O Si O O O Si O O O O Si O O Si O O O O O Si O O O O O O Si O O Si O O O Si O O O O O O Si O Si O O O Si O Si Si O Si Si Si Si Si O Si O Si O O O O Hf O Hf O O Hf O O Hf Hf Hf O Hf Hf O Hf O O O O O O O O Hf Hf O O O Hf Hf O Hf O O O O O Hf O O Hf Hf O O O Hf O O O O O Hf O O O Hf Hf O O O O Hf Hf Hf O O O O O O In O O In O O In In", "tags": "1110110010101001010011110011100110001110111001110010000001111010000001102221222211111211211112222121222122122211211222111121112111222122112121211111111111", "positions_angstrom": [[10.47, 7.787, 11.461], [9.199, 3.527, 11.653], [9.936, 7.197, 12.841], [8.092, 8.083, 7.878], [0.088, 2.474, 9.189], [7.728, 9.893, 11.482], [3.524, 4.917, 7.904], [3.116, 3.634, 6.959], [3.686, 8.306, 10.329], [4.098, 6.416, 5.412], [4.204, 3.254, 11.489], [0.769, 2.7, 5.983], [2.991, 7.378, 11.474], [2.774, 8.664, 6.382], [2.64, 6.227, 7.545], [7.687, 1.485, 9.784], [5.498, 5.743, 6.044], [10.321, 3.473, 10.467], [1.29, 6.825, 5.456], [4.812, 10.078, 5.976], [4.028, 10.372, 13.968], [4.292, 4.717, 10.754], [8.05, 4.585, 11.256], [3.815, 0.51, 10.912], [6.309, 0.128, 6.17], [5.06, 5.32, 7.551], [5.452, 8.879, 12.21], [3.722, 5.938, 11.686], [3.338, 4.608, 9.462], [6.863, 2.955, 7.613], [2.055, 2.389, 6.939], [5.198, 2.074, 9.397], [3.059, 8.206, 12.904], [10.346, 6.828, 7.797], [1.585, 2.335, 8.497], [8.13, 5.674, 8.891], [1.671, 9.866, 10.072], [7.545, 1.004, 11.333], [6.066, 1.433, 11.841], [6.619, 6.899, 5.988], [0.617, 0.173, 10.985], [10.276, 1.019, 9.884], [7.176, 7.168, 11.134], [3.594, 10.123, 8.411], [2.75, 7.057, 6.151], [8.607, 2.017, 12.073], [5.78, 5.115, 10.269], [1.748, 1.836, 17.163], [6.418, 1.572, 5.411], [9.166, 7.465, 5.556], [9.57, 7.562, 10.138], [3.431, 10.082, 6.805], [10.021, 4.987, 6.046], [7.791, 7.989, 6.271], [2.642, 0.963, 6.441], [6.151, 4.342, 5.437], [6.517, 0.387, 7.755], [4.479, 8.906, 13.5], [7.491, 8.347, 13.637], [3.259, 9.828, 9.93], [4.775, 1.82, 10.945], [9.66, 3.036, 7.966], [7.284, 5.69, 10.37], [9.029, 7.041, 8.717], [10.364, 6.546, 6.186], [6.956, 3.012, 5.98], [6.589, 1.735, 8.641], [8.534, 3.008, 5.584], [9.867, 3.431, 6.391], [1.236, 1.083, 12.163], [7.026, 8.519, 12.095], [7.341, 9.453, 5.718], [6.047, 7.317, 22.583], [8.439, 9.066, 20.576], [3.239, 0.316, 22.53], [9.085, 2.521, 14.732], [5.718, 2.067, 20.772], [9.856, 0.313, 21.061], [6.046, 0.317, 22.583], [3.19, 9.068, 20.574], [0.766, 7.582, 17.071], [9.569, 2.074, 16.824], [0.124, 3.814, 15.318], [3.467, 2.25, 18.303], [0.353, 0.34, 17.003], [7.19, 9.066, 22.16], [7.323, 5.746, 16.969], [8.306, 1.975, 18.503], [4.605, 7.317, 21.056], [1.412, 9.542, 18.03], [3.273, 8.909, 18.458], [9.67, 3.961, 13.126], [7.172, 0.416, 18.337], [5.718, 5.566, 20.771], [3.189, 2.068, 20.574], [0.797, 0.313, 22.586], [3.189, 5.57, 20.574], [7.357, 3.226, 15.277], [8.487, 3.818, 22.535], [8.642, 5.475, 18.409], [1.942, 5.564, 22.161], [6.046, 3.818, 22.585], [0.467, 9.065, 20.773], [2.919, 8.08, 16.658], [7.192, 5.566, 22.162], [1.942, 2.064, 22.161], [2.505, 5.044, 16.688], [7.191, 2.066, 22.162], [0.797, 3.815, 22.589], [3.237, 3.816, 22.529], [6.921, 8.451, 17.03], [5.239, 5.602, 15.67], [8.439, 2.068, 20.577], [6.827, 7.179, 15.597], [10.32, 5.666, 17.275], [3.239, 7.317, 22.532], [9.854, 7.314, 21.062], [4.606, 3.818, 21.057], [4.044, 0.296, 18.798], [9.749, 3.743, 18.89], [4.531, 3.984, 18.925], [3.156, 5.557, 18.534], [0.467, 5.565, 20.774], [7.249, 3.634, 18.236], [4.668, 2.582, 16.774], [9.232, 7.383, 18.893], [0.466, 2.065, 20.776], [6.067, 3.95, 16.6], [2.022, 3.807, 18.805], [8.874, 7.042, 15.274], [0.798, 7.314, 22.586], [1.943, 9.063, 22.16], [9.854, 3.814, 21.062], [9.063, 0.588, 14.522], [8.488, 7.317, 22.536], [8.488, 0.315, 22.534], [9.711, 0.345, 18.855], [8.237, 9.208, 18.339], [4.606, 0.318, 21.058], [0.706, 3.769, 17.291], [5.717, 9.067, 20.77], [0.866, 9.94, 15.167], [8.439, 5.569, 20.576], [4.981, 7.897, 14.65], [10.417, 9.413, 11.783], [1.437, 7.171, 11.138], [9.382, 9.009, 14.459], [4.41, 7.254, 18.936], [9.64, 9.099, 16.816], [3.356, 6.524, 15.368], [1.758, 7.067, 18.714], [1.248, 6.887, 15.131], [10.221, 5.694, 14.362], [2.061, 0.053, 13.692]]}, "structure_after_r2SCAN": {"cell_angstrom": [10.5, 10.5, 28.0], "elements": "Si Si O O Si O Si O O O O O Si O O O Si O O O O Si O O Si O O O O O Si O O O O O O Si O O Si O O O Si O O O O O O Si O Si O O O Si O Si Si O Si Si Si Si Si O Si O Si O O O O Hf O Hf O O Hf O O Hf Hf Hf O Hf Hf O Hf O O O O O O O O Hf Hf O O O Hf Hf O Hf O O O O O Hf O O Hf Hf O O O Hf O O O O O Hf O O O Hf Hf O O O O Hf Hf Hf O O O O O O In O O In O O In In", "tags": "1110110010101001010011110011100110001110111001110010000001111010000001102221222211111211211112222121222122122211211222111121112111222122112121211111111111", "positions_angstrom": [[10.569, 7.716, 11.408], [9.195, 3.44, 11.622], [10.188, 7.074, 12.816], [8.092, 8.083, 7.878], [0.09, 2.434, 9.177], [7.746, 9.809, 11.374], [3.524, 4.917, 7.904], [3.116, 3.634, 6.959], [3.769, 8.237, 10.243], [4.098, 6.416, 5.412], [4.215, 3.19, 11.485], [0.769, 2.7, 5.983], [3.047, 7.317, 11.383], [2.774, 8.664, 6.382], [2.64, 6.227, 7.545], [7.701, 1.482, 9.768], [5.498, 5.743, 6.044], [10.334, 3.42, 10.454], [1.29, 6.825, 5.456], [4.812, 10.078, 5.976], [4.205, 10.029, 14.165], [4.307, 4.646, 10.736], [8.031, 4.468, 11.21], [3.865, 0.427, 10.944], [6.309, 0.128, 6.17], [5.06, 5.32, 7.551], [5.527, 8.792, 12.169], [3.754, 5.87, 11.675], [3.335, 4.577, 9.453], [6.863, 2.955, 7.613], [2.055, 2.389, 6.939], [5.19, 2.032, 9.394], [3.119, 8.161, 12.79], [10.346, 6.828, 7.797], [1.585, 2.335, 8.497], [8.13, 5.674, 8.891], [1.724, 9.814, 10.061], [7.576, 0.916, 11.298], [6.108, 1.378, 11.82], [6.619, 6.899, 5.988], [0.655, 0.112, 10.965], [10.314, 0.964, 9.857], [7.191, 7.081, 11.073], [3.594, 10.123, 8.411], [2.75, 7.057, 6.151], [8.665, 1.901, 12.042], [5.787, 5.025, 10.236], [2.215, 1.301, 16.871], [6.418, 1.572, 5.411], [9.166, 7.465, 5.556], [9.587, 7.512, 10.14], [3.431, 10.082, 6.805], [10.021, 4.987, 6.046], [7.791, 7.989, 6.271], [2.642, 0.963, 6.441], [6.151, 4.342, 5.437], [6.517, 0.387, 7.755], [4.6, 8.629, 13.484], [7.622, 8.178, 13.536], [3.306, 9.766, 9.922], [4.804, 1.76, 10.948], [9.66, 3.036, 7.966], [7.29, 5.613, 10.346], [9.029, 7.041, 8.717], [10.364, 6.546, 6.186], [6.956, 3.012, 5.98], [6.589, 1.735, 8.641], [8.534, 3.008, 5.584], [9.867, 3.431, 6.391], [1.309, 1.015, 12.133], [7.095, 8.428, 12.047], [7.341, 9.453, 5.718], [6.59, 6.773, 22.258], [8.982, 8.522, 20.25], [3.782, -0.228, 22.205], [9.401, 2.066, 14.508], [6.26, 1.523, 20.447], [10.399, -0.231, 20.736], [6.589, -0.226, 22.258], [3.732, 8.524, 20.248], [1.158, 7.036, 16.94], [10.033, 1.52, 16.525], [0.614, 3.205, 14.965], [3.925, 1.708, 17.983], [0.823, -0.176, 16.757], [7.733, 8.522, 21.835], [7.515, 5.356, 16.972], [8.803, 1.466, 18.198], [5.148, 6.773, 20.731], [1.88, 8.967, 17.735], [3.767, 8.392, 18.168], [9.69, 3.83, 13.079], [7.662, -0.085, 18.095], [6.26, 5.022, 20.446], [3.732, 1.524, 20.249], [1.34, -0.23, 22.261], [3.732, 5.026, 20.249], [7.78, 2.827, 15.262], [9.03, 3.274, 22.21], [9.06, 4.933, 18.118], [2.485, 5.02, 21.836], [6.589, 3.274, 22.26], [1.01, 8.522, 20.448], [3.329, 7.363, 16.497], [7.734, 5.022, 21.836], [2.485, 1.521, 21.836], [2.811, 4.509, 16.374], [7.734, 1.522, 21.836], [1.34, 3.271, 22.264], [3.78, 3.273, 22.204], [7.244, 8.033, 16.853], [5.51, 5.094, 15.537], [8.981, 1.524, 20.252], [7.011, 6.703, 15.484], [10.609, 5.101, 16.806], [3.781, 6.773, 22.207], [10.397, 6.77, 20.736], [5.148, 3.274, 20.732], [4.533, -0.24, 18.472], [10.268, 3.226, 18.57], [5.071, 3.494, 18.514], [3.62, 5.064, 18.194], [1.009, 5.021, 20.449], [7.751, 3.134, 18.056], [5.084, 2.007, 16.448], [9.82, 6.852, 18.536], [1.009, 1.521, 20.451], [6.388, 3.487, 16.551], [2.535, 3.278, 18.482], [8.905, 6.509, 14.998], [1.341, 6.771, 22.261], [2.486, 8.52, 21.835], [10.397, 3.27, 20.737], [9.211, 0.173, 14.221], [9.03, 6.773, 22.21], [9.031, -0.229, 22.208], [10.197, -0.196, 18.565], [8.673, 8.695, 18.068], [5.149, -0.226, 20.733], [1.187, 3.235, 16.946], [6.26, 8.524, 20.445], [1.132, 9.638, 14.882], [8.981, 5.025, 20.251], [5.131, 7.385, 14.372], [10.466, 9.334, 11.716], [1.516, 7.122, 10.963], [9.586, 8.621, 14.291], [4.889, 6.728, 18.633], [10.039, 8.575, 16.514], [3.619, 5.947, 15.036], [2.153, 6.444, 18.536], [1.532, 6.472, 14.927], [10.45, 5.288, 14.357], [2.34, -0.039, 13.526]]}, "run_times": ["melt and quench of 2 cells with the learned potential PET-MAD, 64 runs (154 atoms): 1,990 to 5,156 s each on 4 vCPUs (AMD EPYC, Intel Xeon).", "r²SCAN relaxation, 127 runs (154 atoms): 94 to 569 s each on 16 vCPUs (AMD EPYC, Intel Xeon).", "HSE06 single point, 4 runs (154 atoms): 332 to 412 s each on 16 vCPUs (AMD EPYC)."]}